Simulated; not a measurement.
{"material": "ZrO2, as a (011) film at -2% biaxial strain", "wanted": "its permittivity, stiffness and piezoelectric constants", "series": ["ZrO2, in a cell of 32 formula units, as a film at -2% strain: the film's plane changes", "Fluorite oxides, in a cell of 32 formula units, as a (011) film at -2% strain: the host changes", "ZrO2, in a cell of 32 formula units, as a (011) film: the strain changes"], "method": "Plane-wave PAW DFT in our DFT code, at 0 K, in a neutral periodic cell of 32 formula units, Zr32O64, with a smooth cutoff centred at 570 eV (510 in HSE06). Structures were searched with the learned potential PET-MAD, and relaxed on the forces of r²SCAN+rVV10. The film is a bulk cell with no surfaces, whose plane is held at this strain from the same composition's stress-free polar phase (positive is tensile). It can stretch and shear out of that plane. The other phases are clamped to that plane, each in the lowest of the orientations that fit it best. One that wasn't found may last in an orientation that fits less well. Values in r²SCAN, PBEsol and LDA are each relaxed again in that functional, on its own lattice. Gaps are between the last filled and the first empty level on four k-points that include Γ, after a search for lower electronic states, and HSE06's are on the r²SCAN+rVV10 structures. Optical permittivities and Born charges are by perturbation theory, on k-points that our DFT code refines. The ions' harmonic response, the stiffness and the Berry phases are by finite differences on the k-point (¼, ¼, ¼).", "definitions": "Permittivities are relative and at fixed strain, stiffnesses are at fixed field, and piezoelectric constants are the proper ones. All are those of one domain, with no part from moving walls, hopping defects or a change of phase. Axes 1, 2 and 3 are x, y and z, which lie along or near each cell's a, b and c. In the polar phase a is the long axis, and c points along the polarisation as counted from the fluorite structure. The tetragonal phase has a cell like the fluorite's, and its fourfold axis is that of its largest shift, which is usually a. d33f is along the normal of the film, with the plane across it clamped. A mean is a third of the trace. Stiffnesses are the slopes of the stress in the strained state, and C13 is that of σ3. The effective polar frequency is that at which one vibration with all the Born charges' strength would give the ions' part of the permittivity. The shifts are means along axis 3, for a field or a strain along it, and linearity is tested only there. Coordinations are Hoppe's effective ones.", "known_errors": ["Mean errors of r²SCAN+rVV10 against measurements at room temperature, with marks that were set beforehand: monoclinic and polar fluorites' static permittivity, 17% on 4 values (mark 25%); bulk yttria-stabilised zirconia's static permittivity, 21% on 4 values (mark 20%) and 44% on 1 change with doping, which misses; doped tetragonal and cubic films' static permittivity, 41% on 6 values (mark 25%), which misses; yttria-stabilised zirconia's optical permittivity, 9% on 1 value (mark 10%).", "For HfO2 and its alloys alone, the sizes were off by these amounts: static permittivity −31 to +145% (8 values).", "For ZrO2 and its alloys alone, the sizes were off by these amounts: static permittivity −11 to +27% (6 values); optical permittivity +9% (1 value).", "Laboratories differ by up to about half on these permittivities. Stiffnesses, piezoelectric constants, strained films and uncompensated vacancies weren't checked against measurements.", "Against denser k-meshes, in one or two doped cells, the semilocal permittivities, stiffnesses and e33 moved by 0.2% at most, and the shears' e by under 2%, but the one k-point splits tetragonal HfO2's two equal principal values by up to 6%.", "In 16 polar cells VASP, along our DFT code's patterns of shifts, differed on average by 2.9% in the ions' part of ε33, 3.7% in e33 and 0.6% in C33.", "In 3 doped hafnias, the standard deviation between two or three quasi-random arrangements was 0 to 2% in the monoclinic phase's mean static permittivity, 1 to 5% in the polar one's, 18 to 39% in the tetragonal one's and 7 to 43% in e33.", "In 5 doped zirconias, the standard deviation between two or three quasi-random arrangements was 0 to 1% in the monoclinic phase's mean static permittivity, 1 to 10% in the polar one's, 2 to 7% in the tetragonal one's and 3 to 32% in e33."], "doubts": ["Some of these results are doubtful; see the notes after them."], "phases": {"polar orthorhombic (Pca2₁)": {"mean_static_permittivity": {"r²SCAN+rVV10": 24.0, "r²SCAN": 24.6, "PBEsol": 25.2, "LDA": 23.7}, "static_permittivity_normal_to_the_film": {"r²SCAN+rVV10": 25.9, "r²SCAN": 26.7, "PBEsol": 27.2, "LDA": 25.4}, "static_permittivity_11_22_33": {"r²SCAN+rVV10": [20.1, 25.7, 26.1], "r²SCAN": [20.6, 26.7, 26.6], "PBEsol": [21.3, 27.7, 26.7], "LDA": [20.0, 25.8, 25.4]}, "mean_optical_permittivity": {"r²SCAN+rVV10": 5.07, "r²SCAN": 5.05, "PBEsol": 5.53, "LDA": 5.51}, "e33_C_per_m2": {"r²SCAN+rVV10": -1.85, "r²SCAN": -1.56, "PBEsol": -1.72, "LDA": -2.08}, "e31_C_per_m2": {"r²SCAN+rVV10": -1.05, "r²SCAN": -1.15, "PBEsol": -0.95, "LDA": -0.78}, "e32_C_per_m2": {"r²SCAN+rVV10": -1.73, "r²SCAN": -1.67, "PBEsol": -1.62, "LDA": -1.61}, "e15_C_per_m2": {"r²SCAN+rVV10": -0.07, "r²SCAN": -0.09, "PBEsol": -0.08, "LDA": -0.04}, "e24_C_per_m2": {"r²SCAN+rVV10": 0.85, "r²SCAN": 0.88, "PBEsol": 0.91, "LDA": 0.91}, "d33f_pm_per_V": {"r²SCAN+rVV10": -1.43, "r²SCAN": -1.02, "PBEsol": -1.1, "LDA": -1.57}, "C11_C22_C33_GPa": {"r²SCAN+rVV10": [435, 420, 385], "r²SCAN": [423, 420, 395], "PBEsol": [420, 406, 375], "LDA": [448, 425, 381]}, "C23_C13_C12_GPa": {"r²SCAN+rVV10": [140, 136, 181], "r²SCAN": [141, 132, 173], "PBEsol": [139, 137, 178], "LDA": [147, 150, 196]}, "C44_C55_C66_GPa": {"r²SCAN+rVV10": [88, 100, 139], "r²SCAN": [86, 95, 134], "PBEsol": [81, 93, 132], "LDA": [86, 101, 141]}, "gap_eV": {"r²SCAN+rVV10": 4.46, "r²SCAN": 4.45, "PBEsol": 3.92, "LDA": 3.95, "HSE06": 5.58}, "lattice_constants_A": {"r²SCAN+rVV10": [5.165, 5.068, 5.072], "r²SCAN": [5.18, 5.077, 5.087], "PBEsol": [5.152, 5.058, 5.062], "LDA": [5.109, 5.025, 5.023]}, "what_explains_them_in_r²SCAN+rVV10": {"angles_deg": [87.8, 90.0, 90.0], "volume_per_cation_site_A3": 33.17, "density_g_per_cm3": 6.169, "by_element": {"Zr": {"coordination": 6.8, "bond_A": 2.134, "bader_charge_e": 2.69, "mean_born_charge_e": 5.38, "shift_against_O_pm_per_MV_per_cm": 0.85, "shift_against_O_pm_per_percent_of_strain": -1.31}, "O": {"coordination": 3.4, "bond_A": 2.133, "bader_charge_e": -1.34, "mean_born_charge_e": -2.69}}, "mean_stress_in_the_plane_GPa": -7.7, "anions'_mean_polar_shift_A": 0.301, "effective_polar_frequency_per_cm": 319, "ions'_part_of_the_permittivity_33": {"linear": 21.1, "between fields of ±1 MV/cm": 21.1}, "with_the_ions_clamped": {"e33_C_per_m2": 0.68, "C33_GPa": 444}, "ions'_part_of_e33_C_per_m2": {"linear": -2.53, "between strains of ±0.5%": -2.54}}}, "tetragonal (P4₂/nmc)": {"orientation": "It has its fourfold axis in the film's plane.", "mean_static_permittivity": {"r²SCAN+rVV10": 56.8, "r²SCAN": 80.3, "PBEsol": 58.4, "LDA": 41.2}, "static_permittivity_normal_to_the_film": {"r²SCAN+rVV10": 113.2, "r²SCAN": 181.0, "PBEsol": 113.4, "LDA": 66.6}, "static_permittivity's_principal_values": {"r²SCAN+rVV10": [18.4, 38.8, 113.2], "r²SCAN": [18.3, 41.7, 181.0], "PBEsol": [19.8, 41.8, 113.4], "LDA": [20.3, 36.7, 66.6]}, "mean_optical_permittivity": {"r²SCAN+rVV10": 5.12, "r²SCAN": 5.1, "PBEsol": 5.6, "LDA": 5.6}, "gap_eV": {"r²SCAN+rVV10": 4.56, "r²SCAN": 4.56, "PBEsol": 3.97, "LDA": 3.98, "HSE06": 5.65}, "lattice_constants_A": {"r²SCAN+rVV10": [5.165, 5.064, 5.064], "r²SCAN": [5.18, 5.076, 5.076], "PBEsol": [5.152, 5.051, 5.051], "LDA": [5.109, 5.011, 5.011]}, "share_of_Hf_and_Zr_with_eight_bonds_of_those_that_vacancies_allow": {"r²SCAN+rVV10": 1.0, "r²SCAN": 1.0, "PBEsol": 1.0, "LDA": 1.0}, "what_explains_them_in_r²SCAN+rVV10": {"angles_deg": [87.9, 90.0, 90.0], "volume_per_cation_site_A3": 33.1, "density_g_per_cm3": 6.182, "by_element": {"Zr": {"coordination": 6.8, "bond_A": 2.154, "bader_charge_e": 2.7, "mean_born_charge_e": 5.47, "shift_against_O_pm_per_MV_per_cm": 2.77}, "O": {"coordination": 3.4, "bond_A": 2.153, "bader_charge_e": -1.35, "mean_born_charge_e": -2.74}}, "mean_stress_in_the_plane_GPa": -4.5, "anions'_mean_tetragonal_shift_along_a_b_c_A": [0.24, 0.0, 0.0], "effective_polar_frequency_per_cm": 194, "ions'_part_of_the_permittivity_33": {"linear": 70.5, "between fields of ±1 MV/cm": 70.8}}}, "monoclinic (P2₁/c)": {"orientation": "It has its long axis (when stress-free) at about 45° to the film's normal, its twofold axis in the film's plane and the normal within its acute angle.", "mean_static_permittivity": {"r²SCAN+rVV10": 21.6, "r²SCAN": 22.3, "PBEsol": 22.6, "LDA": 21.1}, "static_permittivity_normal_to_the_film": {"r²SCAN+rVV10": 19.6, "r²SCAN": 20.0, "PBEsol": 20.6, "LDA": 19.5}, "static_permittivity's_principal_values": {"r²SCAN+rVV10": [16.8, 22.3, 25.8], "r²SCAN": [17.2, 23.1, 26.6], "PBEsol": [17.7, 23.1, 26.9], "LDA": [16.8, 21.5, 25.0]}, "mean_optical_permittivity": {"r²SCAN+rVV10": 4.86, "r²SCAN": 4.84, "PBEsol": 5.29, "LDA": 5.27}, "gap_eV": {"r²SCAN+rVV10": 4.44, "r²SCAN": 4.45, "PBEsol": 3.87, "LDA": 3.88, "HSE06": 5.51}, "lattice_constants_A": {"r²SCAN+rVV10": [5.165, 5.154, 5.404], "r²SCAN": [5.18, 5.164, 5.419], "PBEsol": [5.152, 5.146, 5.393], "LDA": [5.109, 5.115, 5.348]}, "what_explains_them_in_r²SCAN+rVV10": {"angles_deg": [83.4, 90.0, 90.0], "volume_per_cation_site_A3": 35.74, "density_g_per_cm3": 5.726, "by_element": {"Zr": {"coordination": 6.5, "bond_A": 2.142, "bader_charge_e": 2.69, "mean_born_charge_e": 5.32, "shift_against_O_pm_per_MV_per_cm": 0.51}, "O": {"coordination": 3.3, "bond_A": 2.145, "bader_charge_e": -1.34, "mean_born_charge_e": -2.66}}, "mean_stress_in_the_plane_GPa": 4.1, "effective_polar_frequency_per_cm": 328, "ions'_part_of_the_permittivity_33": {"linear": 12.6, "between fields of ±1 MV/cm": 12.6}}}}, "changes": {"from": "ZrO2, as a (011) film at 0% biaxial strain", "the polar phase's static permittivity normal to the film": {"r²SCAN+rVV10": -0.9, "r²SCAN": -1.1, "PBEsol": -1.0, "LDA": -0.8, "methods_agree_on_the_sign": "yes"}, "the polar phase's e33, in C/m²": {"r²SCAN+rVV10": -0.19, "r²SCAN": -0.07, "PBEsol": -0.15, "LDA": -0.3, "methods_agree_on_the_sign": "yes"}, "the polar phase's d33 with its plane clamped, in pm/V": {"r²SCAN+rVV10": 0.72, "r²SCAN": 0.93, "PBEsol": 0.8, "LDA": 0.4, "methods_agree_on_the_sign": "yes"}, "the tetragonal phase's static permittivity normal to the film, with its fourfold axis in the film's plane": {"r²SCAN+rVV10": 40.6, "r²SCAN": 95.5, "PBEsol": 34.9, "LDA": 8.0, "methods_agree_on_the_sign": "yes"}, "the monoclinic phase's static permittivity normal to the film, with its long axis (when stress-free) at about 45° to the film's normal, its twofold axis in the film's plane and the normal within its acute angle": {"r²SCAN+rVV10": -1.7, "r²SCAN": -1.9, "PBEsol": -1.6, "LDA": -1.2, "methods_agree_on_the_sign": "yes"}}, "r²SCAN+rVV10_structure_of_the_polar_phase": {"cell_A": [[10.331, 0.0, 0.0], [0.0, 10.134, 0.18], [0.0, 0.214, 10.143]], "fractional_positions": {"Zr": "0.9857 0.9914 0.9989; 0.9857 0.9914 0.4989; 0.0157 0.7586 0.7513; 0.0157 0.7586 0.2513; 0.9857 0.4914 0.9989; 0.9857 0.4914 0.4989; 0.0157 0.2586 0.7513; 0.0157 0.2586 0.2513; 0.7644 0.9914 0.7489; 0.7644 0.9914 0.2489; 0.7342 0.7586 0.0013; 0.7342 0.7586 0.5013; 0.7644 0.4914 0.7489; 0.7644 0.4914 0.2489; 0.7342 0.2586 0.0013; 0.7342 0.2586 0.5013; 0.4857 0.9914 0.9989; 0.4857 0.9914 0.4989; 0.5157 0.7586 0.7513; 0.5157 0.7586 0.2513; 0.4857 0.4914 0.9989; 0.4857 0.4914 0.4989; 0.5157 0.2586 0.7513; 0.5157 0.2586 0.2513; 0.2644 0.9914 0.7489; 0.2644 0.9914 0.2489; 0.2342 0.7586 0.0013; 0.2342 0.7586 0.5013; 0.2644 0.4914 0.7489; 0.2644 0.4914 0.2489; 0.2342 0.2586 0.0013; 0.2342 0.2586 0.5013", "O": "0.8686 0.8534 0.8739; 0.8814 0.8534 0.6238; 0.8686 0.8534 0.3739; 0.8814 0.8534 0.1238; 0.9343 0.5866 0.8156; 0.8158 0.5866 0.5655; 0.9343 0.5866 0.3156; 0.8158 0.5866 0.0655; 0.8686 0.3534 0.8739; 0.8814 0.3534 0.6238; 0.8686 0.3534 0.3739; 0.8814 0.3534 0.1238; 0.9343 0.0866 0.8156; 0.8158 0.0866 0.5655; 0.9343 0.0866 0.3156; 0.8158 0.0866 0.0655; 0.6177 0.8934 0.8736; 0.6324 0.8934 0.6235; 0.6177 0.8934 0.3736; 0.6324 0.8934 0.1235; 0.6856 0.6600 0.8184; 0.5644 0.6600 0.5685; 0.6856 0.6600 0.3184; 0.5644 0.6600 0.0685; 0.6177 0.3934 0.8736; 0.6324 0.3934 0.6235; 0.6177 0.3934 0.3736; 0.6324 0.3934 0.1235; 0.6856 0.1600 0.8184; 0.5644 0.1600 0.5685; 0.6856 0.1600 0.3184; 0.5644 0.1600 0.0685; 0.3686 0.8534 0.8739; 0.3814 0.8534 0.6238; 0.3686 0.8534 0.3739; 0.3814 0.8534 0.1238; 0.4343 0.5866 0.8156; 0.3158 0.5866 0.5655; 0.4343 0.5866 0.3156; 0.3158 0.5866 0.0655; 0.3686 0.3534 0.8739; 0.3814 0.3534 0.6238; 0.3686 0.3534 0.3739; 0.3814 0.3534 0.1238; 0.4343 0.0866 0.8156; 0.3158 0.0866 0.5655; 0.4343 0.0866 0.3156; 0.3158 0.0866 0.0655; 0.1177 0.8934 0.8736; 0.1324 0.8934 0.6235; 0.1177 0.8934 0.3736; 0.1324 0.8934 0.1235; 0.1856 0.6600 0.8184; 0.0644 0.6600 0.5685; 0.1856 0.6600 0.3184; 0.0644 0.6600 0.0685; 0.1177 0.3934 0.8736; 0.1324 0.3934 0.6235; 0.1177 0.3934 0.3736; 0.1324 0.3934 0.1235; 0.1856 0.1600 0.8184; 0.0644 0.1600 0.5685; 0.1856 0.1600 0.3184; 0.0644 0.1600 0.0685"}}, "notes_on_the_results": {"doubts": ["The methods disagree widely on the tetragonal phase's mean static permittivity: from 41.2 to 80.3."]}, "run_times": ["one phase's search with PET-MAD, and its r²SCAN+rVV10 relaxations in our DFT code, 3 runs (96 atoms): 53 to 91 s each on 4 vCPUs (AMD EPYC).", "one phase's r²SCAN+rVV10 relaxations in our DFT code as a clamped film, with starts and steps from PET-MAD, 3 runs (96 atoms): 90 to 508 s each on 8 vCPUs (Intel Xeon).", "r²SCAN+rVV10 relaxations and responses to fields and strains, for 3 phases, in our DFT code (96 atoms): 2,212 s on 16 vCPUs (AMD EPYC).", "the phases relaxed again in r²SCAN, in our DFT code, with steps from PET-MAD (96 atoms): 133 s on 8 vCPUs (Intel Xeon).", "r²SCAN relaxations and responses to fields and strains, for 3 phases, in our DFT code (96 atoms): 1,209 s on 16 vCPUs (AMD EPYC).", "the phases relaxed again in PBEsol, in our DFT code, with steps from PET-MAD (96 atoms): 101 s on 8 vCPUs (Intel Xeon).", "PBEsol relaxations and responses to fields and strains, for 3 phases, in our DFT code (96 atoms): 2,420 s on 16 vCPUs (Intel Xeon).", "the phases relaxed again in LDA, in our DFT code, with steps from PET-MAD (96 atoms): 247 s on 8 vCPUs (Intel Xeon).", "LDA relaxations and responses to fields and strains, for 3 phases, in our DFT code (96 atoms): 3,104 s on 16 vCPUs (Intel Xeon).", "HSE06 single points in our DFT code, with a search for lower electronic states (96 atoms): 544 s on 16 vCPUs (AMD EPYC)."]}